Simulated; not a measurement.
{"formula": "CaBiO2Cl", "space_group": "P2_1/m", "property": "refractive index and optical absorption", "method": {"name": "r²SCAN by independent particles, moved to HSE06's gap, without excitons, local fields, phonons or spin–orbit coupling", "program": "dft", "known_error": "In our tests on 54 crystals with direct gaps over 1.2 eV, it missed the refractive index measured below the gap by 3% on average, while Abbe numbers were about a quarter too high, and absorption near the edge was often only half the measured."}, "notes": ["If p, d or f levels of Bi form a band edge, spin–orbit coupling mixes them, which can shrink the spread between polarisations.", "The onsets share the error of HSE06's gap. In our tests on 56 compounds of Tl, Pb or Bi, HSE06 without spin–orbit coupling missed the measured gap by 0.5 eV on average, and was usually too wide.", "The remaining notes are on the crystal's structure and ground state.", "With spin–orbit coupling a gap in r²SCAN is usually too narrow, so it needn't be nearer the real one than the gap without."], "caution": "Some of these results are doubtful; see the notes after them.", "values": {"refractive_index_at_long_wavelengths": 1.96, "electronic_permittivity": 3.82, "refractive_index_at_589_nm": 2.0, "refractive_index_at_589_nm_by_polarisation": {"nearly perpendicular to the bc plane": 1.94, "along b": 2.03, "at 3° from c": 2.04}, "birefringence_at_long_wavelengths": 0.094, "birefringence_at_589_nm": 0.102, "abbe_number": 27, "onset_of_direct_absorption_at_1_per_μm_eV": 4.94, "onset_above_band_gap_eV": 0.3, "onset_of_direct_absorption_at_10_per_μm_eV": 5.2, "direct_absorption_at_589_nm_per_μm": 0, "efficiency_of_an_ideal_solar_cell_0.5_μm_thick_by_direct_absorption_percent": 0.0}, "structure": {"cell": {"a": 6.432, "b": 4.106, "c": 7.758, "beta": 104.89}, "sites": [["Ca", "2e", 0.1727, 0.25, 0.4219], ["Bi", "2e", 0.1769, 0.25, 0.9076], ["O", "2e", 0.9725, 0.25, 0.098], ["O", "2e", 0.9906, 0.25, 0.6454], ["Cl", "2e", 0.5593, 0.25, 0.3187]], "relaxed_in": "r²SCAN", "starting_structure": "a calculated one from the Materials Project"}, "ground_state": {"method": "r²SCAN", "program": "dft", "energy_above_hull_meV_per_atom": 0, "magnetic_order": "none"}, "notes_on_the_results": {"notes": ["Every transition is moved up by 0.65 eV, which makes the least direct gap 4.94 eV, as in HSE06. The band gap in HSE06 is 4.64 eV, and without phonons nothing is absorbed between the two.", "The transition across r²SCAN's least direct gap, at Γ, is allowed: its Kane energy 2|p|²/m is 1.32 eV, as a mean over polarisations.", "Some polarisation reaches 1 per μm at 4.94 eV, and at 5.12 eV all of them do, a spread of 0.18 eV. The first polarisation lies perpendicular to the bc plane and the last along b, 90° apart.", "Up to 12 eV, the mean ε₂, smoothed, has peaks of 4.3 at 5.7 eV and 5.6 at 7.0 eV.", "Spin–orbit coupling, which is left out, narrows the least direct gap by 0.20 eV, and may move the onsets by as much.", "The remaining notes are on the crystal's structure and ground state.", "Without spin–orbit coupling, a wide gap in r²SCAN of an oxide of Bi is typically within about 10% of the measured edge of absorption."]}, "run_times": {"this_property": ["HSE06 single point with band energies (10 atoms, 45 k-points, bands at 10 k-points): 23 s on 16 vCPUs (AMD EPYC).", "r²SCAN single point with independent-particle optics, 2 runs (10 atoms, 80 k-points): 14 s (1 k-point for the optics, 31 empty bands) and 4.8 min (49 empty bands) on 4 vCPUs (AMD EPYC).", "Together these used 26 vCPU-minutes."]}}